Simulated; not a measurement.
{"formula": "Sr4Ru2O9", "space_group": "P321", "property": "effective masses", "method": {"name": "r²SCAN without spin–orbit coupling or phonons, as the bare bands' conductivity masses, averaged over each edge's carriers at 300 K", "program": "The DFT code and BoltzTraP2 26.3.1", "known_error": "We have no test on magnets or on bands as narrow as its electrons' and holes', whose masses depend strongly on the functional, and whose real carriers often hop as small polarons."}, "notes": ["A carrier's mass is the harmonic mean over directions.", "The distance to the next band is the least at one k-point, among the states within 0.1 eV of the edge.", "The moments are held in their order, which a real crystal may have lost at 300 K. Another order, even of nearly the same energy, can halve or double a heavy mass.", "Values are capped at 50 mₑ. A heavier mass is only rough, and the interpolation's noise can make it far too light.", "The remaining notes are on the crystal's structure and ground state.", "r²SCAN can choose the wrong magnetic order, or give one to a crystal that really has none."], "caution": "Some of these results are doubtful; see the notes after them.", "values": {"electron_mass_mₑ": 23, "electron_masses_by_direction_mₑ": {"in the ab plane": 20, "along c": 30}, "electron_density_of_states_mass_mₑ": 13, "effective_density_of_conduction_states_at_300_K_per_cm3": 1.2e+21, "conduction_bottom_at": "Γ", "distance_to_the_next_conduction_band_of_its_spin_eV": 0.0, "hole_mass_mₑ": 42, "hole_masses_by_direction_mₑ": {"in the ab plane": "over 50", "along c": 25}, "hole_density_of_states_mass_mₑ": 20, "effective_density_of_valence_states_at_300_K_per_cm3": 2.2e+21, "valence_top_at": "M", "distance_to_the_next_valence_band_of_its_spin_eV": 0.0}, "structure": {"cell": {"a": 9.653, "c": 8.107}, "sites": [["Sr", "3e", 0.3239, 0, 0], ["Sr", "3f", 0.3491, 0, 0.5], ["Sr", "6g", 0.018, 0.6819, 0.2466], ["Ru", "2c", 0, 0, 0.1717], ["Ru", "2d", "1/3", "2/3", 0.0728], ["Ru", "2d", "1/3", "2/3", 0.4146], ["O", "3e", 0.8456, 0, 0], ["O", "6g", 0.0096, 0.177, 0.7189], ["O", "6g", 0.1623, 0.5155, 0.2456], ["O", "6g", 0.1754, 0.684, 0.961], ["O", "6g", 0.1739, 0.6871, 0.5273]], "relaxed_in": "r²SCAN", "starting_structure": "a calculated one from the Materials Project"}, "ground_state": {"method": "r²SCAN", "program": "dft", "energy_above_hull_meV_per_atom": 0, "magnetic_order": "antiferromagnetic"}, "notes_on_the_results": {"notes": ["Two bands of one spin meet at the conduction bottom.", "Holes, whose edge lies at M: 63 mₑ in the ab plane and 25.3 along c, with a harmonic mean of 42.1. Their density-of-states mass, with all bands and valleys, is 19.6 mₑ. At the edge's own wavevector, the next band of its spin lies 0.04 eV lower. Among the states within 0.1 eV of the edge, that vertical distance falls to zero.", "The gap of these bands, 1.45 eV, is well under HSE06's, 2.74, so their edges may be other states than the real ones, or have other shapes.", "The remaining notes are on the crystal's structure and ground state.", "Without a U, the gap in r²SCAN of a compound with moments on an open d shell can be several times too narrow.", "The ground state leaves out spin–orbit coupling, which is strong on Ru, and can change or remove the moments, and with them the order and any gap."]}, "run_times": {"this_property": ["r²SCAN single point with band energies, 6 runs (45 atoms, 80 k-points, spin-polarised): from 1.8 min (bands at 23 k-points) to 6.4 min (bands at 160 k-points) on 16 vCPUs (AMD EPYC), summing to 31 min.", "BoltzTraP2, band interpolation and Boltzmann transport (45 atoms, 36 bands, 115 irreducible k-points): 7 s on 4 vCPUs (AMD EPYC).", "Together these used 8.3 vCPU-hours."]}}